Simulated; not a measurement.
{"property": "how strain changes a hop's barrier", "host": "zinc-blende BN", "formula": "BN", "defect": "As on a site of N paired with a vacancy of N", "symbol": "As_N–v_N", "method": "Plane-wave PAW DFT, in a supercell of 256 sites with one k-point away from Γ, Gaussian smearing of 0.01 eV and no symmetry, at 0 K and without vibrations, dispersion or spin–orbit coupling. The starts are the lowest form and the highest saddle of the lowest path for long-range travel that a search with elastic bands had found in r²SCAN, without strain and with an older build. That path keeps the vacancy within 3.7 Å of the guest. r²SCAN relaxed the atoms to 0.005 eV/Å without strain, and to 0.01 at each strain of the series. The saddle, to twice those forces, came from a minimum-mode search that tested its curvature and order once but not its ends, and was mostly followed by relaxations across that mode and our own Newton steps along it. HSE06 and PBEsol each moved the atoms again, without strain. Each method has its own lattice and elastic constants, and its cutoff's middle is 570 eV in r²SCAN, 510 eV in HSE06 and 510 eV in PBEsol. Each relaxed cell was searched for lower electronic states. A strained one starts from the unstrained structure and magnetic order, so another form may come lower under strain. Dipoles come from the stress less the perfect supercell's, averaged over the defect's own symmetry. Charged formation energies have Kumagai and Oba's correction, with r²SCAN's static permittivity and its slope in the strain. Their dipoles take the band edge's own slope, in place of the program's estimated offset. A barrier is a plain difference of energies.", "known_error": "This kind missed its check against measurements. The main methods missed five measured migration volumes, all small, by 93% of their mean size on average. Only one was in a host with a gap, germanium, where r²SCAN has the right sign but over twice the size. No saddle's anisotropy was checked. A migration volume can depend on the supercell's size, mostly in oxides and Ge. In r²SCAN a larger supercell changed 13 of 77 migration volumes by over 10% and 0.5 Å³, with a median of 19% among those. Ten of them were among the 32 in oxides, and two among the five in Ge.", "definitions": "Strain and stress are positive in tension. The conventional cell's a lies along x and its b in the plane of x and y, and tensors are listed as xx, yy, zz, yz, xz and xy. The elastic dipole is minus the formation energy's slope in the strain, with the atoms' chemical potentials fixed. The relaxation volume is that energy's slope in the pressure, where 1 Å³ is 6.24 meV/GPa. It's the crystal's change of volume at a fixed number of sites. An atom's listed neighbours are only its nearest, and may leave out bonds that are over about a tenth longer. So these volumes and the series leave out the new site that a vacancy's atom may take elsewhere, which its formation volume and enthalpy would include. A charged defect's values depend on where its electrons go, and have the Fermi level tied to the valence band's top unless they name the conduction band. Where a strain splits either edge, dipoles and slopes take its mean. The barrier is the saddle's energy over the lowest form's, which needn't lie beside it, and leaves out the defect's formation. The migration dipole is the saddle's less the mean over the lowest form's orientations, and a positive migration volume means that pressure raises the barrier. Under biaxial strain the crystal is a film on the named plane with a free face, and under uniaxial stress a bar along the named direction with free sides, both by linear elasticity. Slopes are for the printed orientation under each equivalent plane or direction. The series takes at each sign the one that lowers the energy most, as if the defect could turn, and does so for the form and the saddle separately, so it gives the easiest copy of this hop, which needn't be enough for long-range travel. The barrier's slopes hold only while a strain splits the lowest form's orientations by less than kT.", "notes": ["This charge needn't be the stable one at a given Fermi level."], "host_crystal": {"space_group": "F-43m", "a_b_c_Å": {"r²SCAN": [3.61, 3.61, 3.61], "HSE06": [3.596, 3.596, 3.596], "PBEsol": [3.606, 3.606, 3.606]}, "volume_per_atom_Å3": {"r²SCAN": 5.88, "HSE06": 5.81, "PBEsol": 5.86}, "bulk_modulus_GPa": {"r²SCAN": 390, "HSE06": 404, "PBEsol": 386}, "elastic_constants_in_r²SCAN_GPa": {"C11": 823, "C12": 174, "C44": 467}, "band_gap_eV": {"r²SCAN": 5.0, "HSE06": 5.8, "PBEsol": 4.29}, "gap_under_pressure_meV_per_GPa": {"r²SCAN": 3.3, "HSE06": 3.3, "PBEsol": 2.7}}, "lowest_form": {"charge": 1, "net_spin_μB": 0, "structure_in_r²SCAN": {"point_group_within_0.04_Å": "m", "in_words": "One As has 4 B at 1.83 to 1.87 Å, and lies on a site of N, which in the perfect crystal has 4 neighbours at a mean 1.56 Å. A site of N, which in the perfect crystal has 4 neighbours at a mean 1.56 Å, is empty, with 1 B at 1.35 Å, 1 B at 1.57 Å and 2 B at 1.81 Å from its middle. The host's other largest moves are B by 0.44 Å.", "nearest_atoms_Å": ["As -0.85 -0.85 0.01", "B 0.24 0.24 1.03", "B 1.71 1.71 0.98", "B 1.90 -0.20 -1.05", "B -0.20 1.90 -1.05", "B 0.10 -2.00 -1.05", "B -2.00 0.10 -1.05", "B -1.95 -1.95 1.04"]}, "Bader_charges_and_volumes_in_r²SCAN": "As -0.82 e and 14.0 Å³; the perfect host's B +2.26 e and 1.5 Å³; the perfect host's N -2.26 e and 10.3 Å³", "elastic_dipole_eV": {"r²SCAN": [25.9, 25.9, 35.2, 2.8, 2.8, -12.6], "HSE06": [25.9, 25.9, 35.3, 3.0, 3.0, -12.6], "PBEsol": [24.4, 24.4, 32.6, 2.8, 2.8, -11.0]}, "relaxation_volume_Å3": {"r²SCAN": 11.9, "HSE06": 11.5, "PBEsol": 11.2}, "relaxation_volume_with_the_Fermi_level_at_the_conduction_band_Å3": {"r²SCAN": 12.4, "HSE06": 12.0, "PBEsol": 11.7}}, "saddle": {"charge": 1, "net_spin_μB": 0, "structure_in_r²SCAN": {"point_group_within_0.04_Å": "1", "in_words": "One As has 4 B at 1.82 to 1.87 Å, and lies on a site of N, which in the perfect crystal has 4 neighbours at a mean 1.56 Å. One B has 3 N at 1.46 to 1.56 Å, and lies 0.52 Å from a site of B, which in the perfect crystal has 4 neighbours at a mean 1.56 Å. One N lies between the sites, with 1 B at 1.46 Å and 2 B at 1.70 to 1.73 Å. A site of N, which in the perfect crystal has 4 neighbours at a mean 1.56 Å, is empty, with 1 B at 1.34 Å and 3 B at 1.56 to 1.76 Å from its middle. A site of N, which in the perfect crystal has 4 neighbours at a mean 1.56 Å, is empty, with 1 B at 1.48 Å, 1 B at 1.72 Å and 2 B at 1.92 to 2.06 Å from its middle. The host's other largest moves are B by 0.43 Å and B by 0.35 Å.", "nearest_atoms_Å": ["B 0.78 0.12 0.92", "N 0.53 -0.29 -0.46", "As -2.17 0.61 -0.15", "B -1.00 -0.28 -1.26", "B 2.14 1.50 0.90", "N 1.39 -1.08 1.72", "N -0.38 0.75 1.77", "B 2.08 -0.37 -1.15", "B 0.57 -2.02 -1.20", "B 0.31 1.66 -1.22", "B -1.20 1.72 0.92", "B -3.31 -0.38 0.88", "B -3.27 1.69 -1.21", "B -1.57 -2.21 0.97"]}, "Bader_charges_and_volumes_in_r²SCAN": "As -0.88 e and 14.2 Å³; B +1.74 e and 2.9 Å³; N -2.02 e and 11.0 Å³", "elastic_dipole_eV": {"r²SCAN": [21.3, 28.4, 65.4, 5.9, 2.5, -2.9], "HSE06": [21.3, 27.5, 65.5, 6.2, 2.5, -2.9], "PBEsol": [19.8, 26.7, 60.9, 6.1, 2.3, -2.2]}, "relaxation_volume_Å3": {"r²SCAN": 15.7, "HSE06": 15.1, "PBEsol": 14.8}, "relaxation_volume_with_the_Fermi_level_at_the_conduction_band_Å3": {"r²SCAN": 16.3, "HSE06": 15.6, "PBEsol": 15.3}}, "hop": {"largest_moves_between_its_ends": "N by (1.7, 1.8, 0.0) Å", "barrier_eV": {"r²SCAN": 7.2, "HSE06": 7.27, "PBEsol": 6.87}, "migration_dipole_eV": {"r²SCAN": [-7.7, -0.6, 36.4, 5.9, 2.5, -2.9], "HSE06": [-7.7, -1.5, 36.5, 6.2, 2.5, -2.9], "PBEsol": [-7.3, -0.4, 33.8, 6.1, 2.3, -2.2]}, "migration_volume_Å3": {"r²SCAN": 3.9, "HSE06": 3.6, "PBEsol": 3.6}, "slopes_of_the_barrier": {"meV_per_%_of_biaxial_strain": {"(0 0 1)": {"r²SCAN": 237, "HSE06": 253, "PBEsol": 232}, "(0 1 0)": {"r²SCAN": -290, "HSE06": -295, "PBEsol": -266}, "(1 0 0)": {"r²SCAN": -391, "HSE06": -384, "PBEsol": -368}}, "meV_per_%_of_strain_under_uniaxial_stress": {"[1 1 0]": {"r²SCAN": 148, "HSE06": 157, "PBEsol": 139}, "[1 -1 0]": {"r²SCAN": 90, "HSE06": 99, "PBEsol": 96}, "[1 0 -1]": {"r²SCAN": -121, "HSE06": -124, "PBEsol": -112}, "[0 1 1]": {"r²SCAN": -255, "HSE06": -255, "PBEsol": -246}, "[0 1 -1]": {"r²SCAN": -139, "HSE06": -133, "PBEsol": -125}, "[1 0 1]": {"r²SCAN": -171, "HSE06": -173, "PBEsol": -157}}}, "classical_rates_with_an_assumed_prefactor_of_1e13_per_s": {"at_400_°C": {"log10_of_hops_per_s": {"r²SCAN": -40.9, "HSE06": -41.4, "PBEsol": -38.5}, "factor_at_1_GPa_of_pressure": {"r²SCAN": 0.66, "HSE06": 0.68, "PBEsol": 0.68}, "range_of_the_methods_in_decades": 3.0}}}, "agreement_of_the_methods": "Each of the defect's volumes and slopes has 3 methods. Of the 14 that aren't close to zero, they agree on every sign, and their range is a median 7% of the largest size.", "series_in_r²SCAN": {"hydrostatic_pressure": {"volume_change_%": [-1.5, 0.0, 1.5], "pressure_GPa": [6.04, 0.0, -5.69], "lowest_form": {"mean_distance_from_As_to_its_4_nearest_B_Å": [1.838, 1.845, 1.853], "mean_distance_from_an_empty_site_of_N_to_its_neighbours_Å": [1.617, 1.635, 1.652]}, "saddle": {"mean_distance_from_As_to_its_4_nearest_B_Å": [1.833, 1.841, 1.849], "mean_distance_from_an_empty_site_of_N_to_its_neighbours_less_any_that_has_left_its_site_Å": [1.672, 1.684, 1.697]}, "barrier_eV": [7.343, 7.201, 7.061]}, "biaxial_strain_on_(0 0 1)_unless_another_is_named": {"strain_%": [-2.0, -1.0, 0.0, 1.0, 2.0], "stress_GPa": [-19.91, -9.59, 0.0, 8.9, 17.17], "volume_change_per_unit_strain": 1.58, "lowest_form": {"plane": ["(0 0 1)", "(0 0 1)", null, "(0 1 0)", "(0 1 0)"], "mean_distance_from_As_to_its_4_nearest_B_Å": [1.833, 1.839, 1.845, 1.854, 1.863], "mean_distance_from_an_empty_site_of_N_to_its_neighbours_Å": [1.607, 1.62, 1.635, 1.654, 1.674]}, "saddle": {"plane": ["(0 0 1)", "(0 0 1)", null, "(1 0 0)", "(1 0 0)"], "mean_distance_from_As_to_its_4_nearest_B_Å": [1.825, 1.833, 1.841, 1.849, 1.857], "mean_distance_from_an_empty_site_of_N_to_its_neighbours_less_any_that_has_left_its_site_Å": [1.661, 1.672, 1.684, 1.7, 1.716]}, "barrier_eV": [6.868, 7.044, 7.201, 6.848, 6.484]}, "uniaxial_stress_along_[1 1 0]_unless_another_is_named": {"strain_%": [-1.0, 0.0, 1.0], "stress_GPa": [-9.6, 0.0, 8.99], "volume_change_per_unit_strain": 0.79, "lowest_form": {"direction": ["[1 1 0]", null, "[1 -1 0]"], "mean_distance_from_As_to_its_4_nearest_B_Å": [1.844, 1.845, 1.851], "mean_distance_from_an_empty_site_of_N_to_its_neighbours_Å": [1.63, 1.635, 1.644]}, "saddle": {"direction": ["[1 1 0]", null, "[0 1 1]"], "mean_distance_from_As_to_its_4_nearest_B_Å": [1.836, 1.841, 1.845], "mean_distance_from_an_empty_site_of_N_to_its_neighbours_less_any_that_has_left_its_site_Å": [1.679, 1.684, 1.691]}, "barrier_eV": [7.222, 7.201, 7.03]}}, "run_times": ["r²SCAN relaxation and search for lower states of the perfect supercell, in the DFT code (256 atoms): 100 s on 8 vCPUs (AMD EPYC).", "r²SCAN relaxation and search for lower states, in the DFT code (255 atoms): 447 s on 8 vCPUs (Intel Xeon).", "r²SCAN relaxations and searches for lower states under strain of the perfect supercell, in the DFT code, 7 runs (256 atoms): 153 to 431 s each on 8 vCPUs (AMD EPYC).", "r²SCAN relaxations and searches for lower states under strain, in the DFT code (255 atoms): 1,672 s on 8 vCPUs (Intel Xeon).", "r²SCAN saddle search and search for lower states, in the DFT code (255 atoms): 1,682 s on 8 vCPUs (Intel Xeon).", "r²SCAN saddle searches and searches for lower states under strain, in the DFT code (255 atoms): 1,526 s on 8 vCPUs (AMD EPYC).", "HSE06 relaxation and search for lower states of the perfect supercell, in the DFT code (256 atoms): 29 s on one H200.", "HSE06 relaxation and search for lower states, in the DFT code (255 atoms): 31 s on one H100.", "HSE06 saddle search and search for lower states, in the DFT code (255 atoms): 35 s on one H100.", "PBEsol relaxation and search for lower states of the perfect supercell, in the DFT code (256 atoms): 63 s on 8 vCPUs (AMD EPYC).", "PBEsol relaxation and search for lower states, in the DFT code (255 atoms): 126 s on 8 vCPUs (AMD EPYC).", "PBEsol saddle search and search for lower states, in the DFT code (255 atoms): 690 s on 8 vCPUs (Intel Xeon)."]}